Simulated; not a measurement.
{"property": "XPS core-level shifts at a defect", "host": "α-Al₂O₃", "formula": "Al2O3", "space_group": "R-3c", "defect": "Zr on a site of Al next to Zr on a site of Al", "symbol": "Zr_Al–Zr_Al(-2)", "charge": -2, "series": ["Core-level shifts of Zr in α-Al₂O₃", "Core-level shifts of the host's atoms around a guest on a site of Al next to Zr on a site of Al in α-Al₂O₃"], "method": "Every value is calculated by DFT, and not measured, in the plane-wave PAW program VASP 6.6.1. The cell has 190 sites, on a lattice from r²SCAN in our DFT code, with one mean-value k-point, a cutoff of 410 eV and the PAW files Al_GW, O and Zr_sv. The start is the lowest state of this charge in an earlier search of many sites, shapes and spins, in r²SCAN and HSE06. Its relaxation is in the meta-GGA r²SCAN, as a closed shell. That state's bonds, charges and core levels are used to choose at most three atoms, within 5.5 Å of the defect. On that structure, r²SCAN, the screened hybrid HSE06 and the GGA PBEsol give each one's binding energy as the difference of two total energies (ΔSCF), without and with a whole core hole. Its electron leaves the cell, the valence electrons relax, and the atoms and the other core electrons are held. The hole has no spin, and there is no spin–orbit coupling. Such an energy holds a constant of the PAW file, so only its shift is given, from a reference in the same supercell. Our own code aligns each cell with the perfect one by its far atoms' core levels, and takes out the potential of a charged defect's images, as Kumagai and Oba's point charges (Phys. Rev. B 89, 195205) in the crystal's calculated static permittivity. Bader charges are from critic2, with the smooth valence density summed in the whole density's basins, so they can differ from all-electron ones. The warm-ups start from neutral atoms' density, which in a charged cell draws a harmless warning from VASP's mixer (BRMIX).", "definitions": "A positive shift is to a higher binding energy. It's that between two peaks of one sample, with one Fermi level, in the limit of few defects. A defect that moves the Fermi level also moves all the peaks together, which isn't counted. A charged defect's own potential is counted, with no screening by free carriers or by a nearby defect of the other sign. The initial-state part is from the Kohn–Sham core level in the ground state, and the screening part is the rest, which is negative where the electrons screen the hole better than at the reference. The final state is the one that an SCF with a closed shell reached, and there are no satellites, widths or intensities. Few atoms lie beside a dilute defect, so a shift doesn't show that its peak could be seen. A small v is a vacancy.", "lab_check": "This method missed its lab check, whose mark was a mean miss of 25%. On 36 shifts of a host's atom with one or two known bonds changed, r²SCAN's mean miss was 0.63 eV, or 56% of the measured shifts' mean size (59% in HSE06 and 52% in PBEsol). Of the 34 that were measured at 0.3 eV or more, it gave 33 the right sign and 1 almost no shift, but it gave the smaller shift of Si–H in silicon the wrong sign. All are lines of O, C, Si, Ge or As, so no metal's line was checked, and none was measured at a lone defect in a bulk crystal. They are of the same bond at a surface, at an interface or in a film, where its strain, screening and charge differ. Our shift was too large in 13 of the 14 where our defect was charged (mostly O–H), and too small in 15 of the 22 where it was neutral. On 6 shifts between two forms of a guest, mostly in heavily doped or implanted samples, r²SCAN's mean miss was 2.55 eV (89%), with every sign right. Most of that miss is from two shifts in SiO₂ between forms of opposite charge, which it made about 2.5 times too large.", "known_error": "In our tests in r²SCAN, a cell about twice as large moved 35 shifts at 16 charged defects by a mean 0.02 eV (1.5% of their mean size) and at most 0.08, and 12 shifts at 6 neutral ones by a mean 0.04 eV (6%) and at most 0.15, at a deep defect in silicon. A cutoff of 600 eV with harder PAW files for the light elements moved 20 shifts by a mean 0.01 eV (0.7%). Like atoms' core levels in the perfect cells differ by up to 0.04 eV, and mostly by under 0.01, so a shift of under 0.1 eV means little. Searching 61 defects again, with three times the random moves, found a lower state at 7 of their 183 stable charges (4%).", "notes": ["In our tests on a few gas molecules, the frozen core of this PAW file for Al put two Al 2p shifts a mean 0.15 eV (12%) off all-electron ΔSCF's in PySCF."], "lines": [{"line": "Zr 3d", "atom": "Zr1", "which": "the defect's own Zr", "neighbours_in_r²SCAN": "6 O at 2.11 to 2.27 Å and 1 Zr at 2.49 Å", "Bader_charge_in_r²SCAN_e": 1.52, "against": "the line of Zr_Al(+1) in the same crystal", "shift_eV": {"r²SCAN": -6.92, "HSE06": -7.22, "PBEsol": -6.36}, "agreement_between_methods": "The three methods agree on the sign. They span 0.86 eV, or 13% of their mean size.", "parts_in_r²SCAN_eV": {"initial_state": -6.04, "screening": -0.88}, "alignment_and_images_included_in_r²SCAN_eV": -0.95, "reference_sites_in_r²SCAN": [{"neighbours": "6 O at 1.98 to 2.15 Å", "Bader_charge_e": 2.63}]}, {"line": "O 1s", "atom": "O4", "which": "the O whose bonds the defect changes most, or one of several such, which is on or near a site of its own, 2.1 Å from the nearest part of the defect", "neighbours_in_r²SCAN": "2 Al at 1.72 to 1.81 Å and 2 Zr at 2.11 to 2.13 Å", "Bader_charge_in_r²SCAN_e": -1.56, "against": "the line of O in the perfect crystal", "shift_eV": {"r²SCAN": -2.08, "HSE06": -2.03, "PBEsol": -1.94}, "agreement_between_methods": "The three methods agree on the sign. They span 0.14 eV, or 7% of their mean size.", "parts_in_r²SCAN_eV": {"initial_state": -1.85, "screening": -0.23}, "alignment_and_images_included_in_r²SCAN_eV": -0.51, "reference_sites_in_r²SCAN": [{"neighbours": "4 Al at 1.86 to 1.97 Å", "Bader_charge_e": -1.67}]}, {"line": "Al 2p", "atom": "Al17", "which": "of the Al at and around the defect, the one with the largest initial-state shift, which is on or near a site of its own, 3.3 Å from the nearest part of the defect", "neighbours_in_r²SCAN": "6 O at 1.72 to 2.07 Å", "Bader_charge_in_r²SCAN_e": 2.5, "against": "the line of Al in the perfect crystal", "shift_eV": {"r²SCAN": -1.23, "HSE06": -1.22, "PBEsol": -1.2}, "agreement_between_methods": "The three methods agree on the sign. They span 0.03 eV, or 2% of their mean size.", "parts_in_r²SCAN_eV": {"initial_state": -1.12, "screening": -0.11}, "alignment_and_images_included_in_r²SCAN_eV": -0.48, "reference_sites_in_r²SCAN": [{"neighbours": "6 O at 1.86 to 1.97 Å", "Bader_charge_e": 2.51}]}], "structure_in_r²SCAN": {"shape": "One Zr lies on a 6-fold site of Al, with 6 O at 2.11 to 2.27 Å and 1 Zr at 2.49 Å. One Zr lies on a 6-fold site of Al, with 6 O at 2.11 to 2.27 Å and 1 Zr at 2.49 Å. Those two atoms are 2.49 Å apart.", "largest_force_eV_per_Å": 0.02, "triplet_above_the_closed_shell_at_this_structure_and_k_point_eV": 0.81, "nearest_and_most_shifted_atoms": {"columns": "atom, x, y and z (Å from the defect's middle), Bader charge (e), and initial-state shift (eV; Al 2p, O 1s and Zr 3d) from its own site in the perfect crystal, or for one of the defect's own atoms from its reference", "rows": ["Zr1 -0.012 -1.227 0.209 +1.52 -6.04", "Zr2 0.012 1.227 -0.209 +1.52 -6.04", "O3 0.899 -0.230 -1.444 -1.56 -1.85", "O4 -0.899 0.231 1.444 -1.56 -1.85", "O5 -1.905 1.507 -1.114 -1.64 -1.17", "O6 1.905 -1.507 1.115 -1.64 -1.17", "O7 -1.591 -1.544 -1.270 -1.64 -1.22", "O8 1.592 1.543 1.270 -1.64 -1.22", "O9 -1.093 -2.889 1.171 -1.64 -1.32", "O10 1.093 2.890 -1.170 -1.64 -1.32", "O11 0.834 -2.748 -1.247 -1.64 -1.24", "O12 -0.833 2.748 1.248 -1.64 -1.24", "Al13 0.088 -1.430 -2.524 +2.50 -0.96", "Al14 -0.088 1.430 2.525 +2.50 -0.96", "Al15 -2.392 2.754 0.271 +2.51 -0.64", "Al16 2.393 -2.753 -0.270 +2.51 -0.64", "Al17 2.502 0.004 -2.021 +2.50 -1.12"]}, "references": {"Zr_Al(+1)": "One Zr lies on a 6-fold site of Al, with 6 O at 1.98 to 2.15 Å."}, "primitive_cell_Å": ["-4.7596 0.0000 0.0000", "2.3798 -4.1219 0.0000", "-2.3798 1.3740 4.3321"], "supercell_matrix": [[-2, -3, -1], [0, 2, -1], [3, 0, -1]], "nearest_image_Å": 12.7}, "run_times": ["r²SCAN relaxation in VASP, with core levels and a triplet's single point, 2 runs (190 atoms): 640 to 839 s each on 16 vCPUs (AMD EPYC, Intel Xeon).", "r²SCAN relaxation of the perfect cell in VASP, with core levels and Bader charges (190 atoms): 284 s on 16 vCPUs (AMD EPYC).", "r²SCAN single point in VASP, and its Bader charges in critic2, 3 runs (190 atoms): 164 to 226 s each on 16 vCPUs (AMD EPYC, Intel Xeon).", "r²SCAN single points without a core hole and with each, in VASP, from a semilocal warm-up, 4 runs (190 atoms): 305 to 862 s each on 16 vCPUs (AMD EPYC).", "HSE06 single point without a core hole, in VASP, from a semilocal warm-up, 3 runs (190 atoms): 800 to 979 s each on 16 vCPUs (AMD EPYC).", "HSE06 single point with a core hole, in VASP, from a semilocal warm-up, 6 runs (190 atoms): 839 to 1,133 s each on 16 vCPUs (AMD EPYC, Intel Xeon).", "PBEsol single points without a core hole and with each, in VASP, from a semilocal warm-up, 4 runs (190 atoms): 177 to 370 s each on 16 vCPUs (AMD EPYC, Intel Xeon).", "PBEsol single point without a core hole, in VASP, from a semilocal warm-up (190 atoms): 63 s on 16 vCPUs (Intel Xeon)."]}